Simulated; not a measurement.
{"formula": "CuTi2O2(PO4)2", "space_group": "P2_1/c", "property": "band gap and magnetic moments under pressure", "method": {"name": "r²SCAN, from cells of slightly less and more volume with the shape and atoms relaxed, at 0 K", "program": "dft", "known_error": "In our tests of r²SCAN on nine mostly stiff crystals without moments, the gap's dE/d ln V was on average 1.0 eV from the measured one and its dE/dP 7 meV per GPa, though a soft crystal's error per GPa can be many times that, and those tests say nothing of a magnet's slopes."}, "notes": ["The remaining notes are on the crystal's structure and ground state.", "r²SCAN can choose the wrong magnetic order, or give one to a crystal that really has none."], "caution": "The crystal's structure or ground state is in some doubt; see the notes after the results.", "structure": {"cell": {"a": 7.055, "b": 7.845, "c": 7.281, "beta": 119.11}, "sites": [["Cu", "2a", 0, 0, 0], ["Ti", "4e", 0.2626, 0.2184, 0.4644], ["P", "4e", 0.2502, 0.5977, 0.2521], ["O", "4e", 0.0565, 0.7122, 0.1221], ["O", "4e", 0.1843, 0.029, 0.8755], ["O", "4e", 0.2248, 0.1474, 0.2222], ["O", "4e", 0.3126, 0.0096, 0.6142], ["O", "4e", 0.4413, 0.7075, 0.4032]], "relaxed_in": "r²SCAN", "starting_structure": "a calculated one from the Materials Project"}, "values": {"gap_slope_with_pressure_meV_per_GPa": 16.9, "gap_slope_with_log_volume_eV": -1.86, "least_direct_gap_slope_with_log_volume_eV": -1.63, "log_moment_slope_with_log_volume": 0.03, "hydrostatic_bulk_modulus_GPa": 110}, "ground_state": {"method": "r²SCAN", "program": "dft", "energy_above_hull_meV_per_atom": 0, "band_gap_eV": 1.42, "magnetic_order": "ferromagnetic", "kind_of_order_is_decided_in_this_method": false}, "notes_on_the_results": {"notes": ["With 2% less and more volume (steps of 0.02 in ln V), and the shape and atoms relaxed, in the same magnetic order, the pressure changes by +2.22 and −2.19 GPa, which is a bulk modulus of 110 GPa. Each 1% of volume changes a by 0.51%, b by 0.20% and c by 0.47%, and the angles too.", "The r²SCAN gap changes by +38 meV when squeezed and by −37 meV when stretched, so dE/d ln V is −1.86 eV and dE/dP is 16.9 meV per GPa.", "The least direct gap changes by +36 meV when squeezed and by −29 meV when stretched, so its dE/d ln V is −1.63 eV and its dE/dP is 14.8 meV per GPa.", "The integral of the spin density's size, which is 0.07 μB per atom, changes by −0.06% when squeezed and by +0.06% when stretched, so d ln m/d ln V is 0.03. The net moment doesn't change.", "The remaining notes are on the crystal's structure and ground state.", "The magnetic order is undecided, since the lowest states are too close to rank with confidence.", "The gap depends on the order: in r²SCAN and on the same k-points, another state, with opposed spins and no net moment, has a gap that is 0.16 eV wider.", "Without a U, the gap in r²SCAN of a compound with moments on an open d shell can be several times too narrow."]}, "run_times": {"this_property": ["r²SCAN relaxation in a fixed cell, 9 runs (30 atoms, 120 k-points, spin-polarised): from 53 s (3 steps) to 2.1 min (6 steps) on 16 vCPUs (AMD EPYC), summing to 12 min.", "r²SCAN single point with band energies, 3 runs (30 atoms, 120 k-points, bands at 55 k-points, spin-polarised): 36 to 50 s each on 16 vCPUs (AMD EPYC), summing to 2.0 min.", "Together these used 3.7 vCPU-hours."]}}